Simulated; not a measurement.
{"material": "amorphous Nb₆₀Hf₃₃Te₇ oxide", "nominal_atomic_percent": {"Hf": 10.0, "Nb": 18.18, "O": 69.7, "Te": 2.12}, "how_its_cells_were_made": "The learned potential PET-MAD-S 1.6 cooled 6 melts of about 99 atoms (starting temperature 3600 to 4400 K) at 80 to 97 K/ps, with its pressure corrected to DFT's, to 45% of their starting temperature, and then to 300 K in a few ps. VASP, in r²SCAN+rVV10 without spin, then relaxed each glass's atoms and volume at 0 K. Springs kept the hot anions from pairing. So fast a quench leaves more disorder than a real glass has, and the composition may really crystallise or unmix.", "cell": "Number 3 of 6. One cell's values scatter about the glass's.", "atoms_in_the_cell": {"Hf": 10, "Nb": 18, "O": 69, "Te": 2}, "structure": {"method": "A learned potential's quench, last relaxed in r²SCAN+rVV10 by our DFT code.", "cubic_cell_side_angstrom": 11.116, "positions_angstrom": {"Hf": [[0.85, 6.27, 1.22], [1.99, 0.62, 9.38], [9.15, 0.77, 10.58], [0.22, 3.14, 10.63], [7.24, 2.27, 4.2], [2.45, 3.39, 3.08], [1.92, 9.34, 1.19], [3.26, 6.69, 3.62], [10.34, 2.07, 5.26], [1.91, 8.14, 9.23]], "Nb": [[6.31, 5.57, 5.4], [5.99, 1.1, 9.37], [3.35, 4.12, 10.2], [3.8, 8.57, 6.3], [0.06, 5.39, 7.56], [7.91, 6.18, 8.37], [9.78, 10.51, 2.66], [10.87, 6.97, 4.59], [6.0, 8.49, 8.96], [5.31, 2.29, 0.96], [4.45, 7.2, 0.22], [10.55, 3.1, 2.34], [8.63, 2.54, 7.87], [3.26, 4.74, 6.47], [4.54, 1.42, 6.67], [9.78, 8.24, 9.51], [3.13, 10.98, 4.05], [0.47, 10.1, 6.58]], "O": [[8.36, 2.03, 5.96], [2.02, 9.96, 10.32], [3.53, 6.71, 6.45], [7.83, 0.11, 3.9], [4.08, 0.84, 8.64], [7.94, 4.27, 8.07], [4.09, 9.15, 1.15], [6.63, 8.79, 2.79], [1.35, 6.58, 8.14], [9.83, 6.79, 7.9], [4.02, 8.06, 9.32], [8.06, 0.83, 8.74], [5.49, 8.83, 7.08], [4.98, 2.82, 10.19], [6.53, 2.22, 2.33], [5.27, 4.61, 6.58], [6.13, 6.52, 8.69], [1.17, 2.65, 1.61], [3.3, 2.73, 6.58], [3.33, 4.67, 8.49], [0.07, 9.07, 8.38], [3.5, 8.72, 4.45], [6.95, 4.25, 4.28], [3.42, 4.66, 4.51], [10.58, 0.88, 3.4], [1.43, 4.49, 6.51], [9.49, 2.64, 9.61], [6.18, 1.98, 7.71], [9.8, 2.17, 0.94], [7.01, 1.55, 10.92], [0.6, 3.17, 4.05], [5.0, 10.76, 3.26], [2.08, 5.28, 2.47], [10.87, 8.56, 5.7], [0.08, 7.61, 10.66], [9.19, 2.94, 3.73], [9.34, 9.86, 10.21], [5.63, 1.8, 5.22], [1.31, 0.43, 7.63], [7.61, 6.5, 6.36], [11.06, 4.5, 9.15], [2.37, 9.1, 7.36], [1.52, 6.69, 4.78], [5.26, 6.76, 4.49], [4.43, 6.69, 1.98], [3.12, 1.69, 4.06], [10.28, 0.2, 6.08], [8.68, 11.01, 1.32], [10.34, 2.98, 7.09], [1.86, 7.79, 2.4], [2.38, 10.81, 2.38], [11.1, 9.72, 1.67], [7.86, 8.4, 8.52], [0.14, 1.01, 10.26], [10.29, 5.58, 5.66], [6.09, 8.05, 10.92], [6.0, 10.35, 9.53], [2.45, 7.41, 0.04], [4.05, 10.82, 5.97], [1.56, 10.53, 5.06], [9.1, 8.97, 3.78], [10.62, 6.63, 2.77], [1.77, 4.83, 10.96], [10.65, 4.58, 1.12], [3.86, 3.33, 1.52], [4.62, 5.42, 10.78], [2.15, 2.54, 9.98], [8.66, 6.61, 10.05], [4.55, 0.65, 0.73]], "Te": [[5.64, 10.12, 1.59], [7.35, 9.46, 4.39]]}}, "density": {"method": "The volume that VASP's r²SCAN+rVV10 gave after the learned potential's quench.", "known_error": "It was 4% from the measured density (root mean square) in 45 oxide glasses and dense films.", "g_per_cm3": 5.82}, "thermal_conductivity": {"method": "Calculated by the harmonic theory of Allen and Feldman, in r²SCAN+rVV10 without spin, by our plane-wave PAW DFT code. That relaxed the cell's atoms again at its volume, to 0.003 eV/Å, and found its force constants by perturbation theory, at 500 eV and Γ. They were interpolated to 4×4×4 wavevectors, with the long-ranged forces of the Born charges. A mode's diffusivity sums its couplings to the others by the heat flux, and we gave that sum's delta function a Gaussian's standard deviation of 1.1 meV, which is four spacings of the lower half of the modes. The modes have Bose–Einstein statistics, and the structure is frozen at every temperature. Anharmonicity, the long free paths of sound waves, any electrons' heat and a film's interfaces are left out.", "known_error": "It usually reads low, and it failed its check on films. For about 55 bulk oxide glasses at room temperature, it gave a median 0.8 of the measured value, and 0.65 to 1.1 for eight in ten. About a quarter of those were measured as diffusivities, which we multiplied by our own heat capacities. For 19 oxide and nitride films the median was 0.8 too, but that range was 0.5 to 1.6, and it predicted the changes between one laboratory's films no better than assuming none. In–Zn and In–Ga–Zn oxides read 0.45 to 0.75, and no oxide of Hf or Zr could be checked. Other temperatures are nearly unchecked, and the cold values can be much lower still, as Si₃N₄'s was at 100 K.", "at_300_k_w_per_m_k": 0.746, "along_x_y_and_z_at_300_k_w_per_m_k": [0.691, 0.754, 0.792], "by_temperature_w_per_m_k": {"100 K": 0.385, "150 K": 0.523, "200 K": 0.621, "250 K": 0.693, "300 K": 0.746, "400 K": 0.814, "500 K": 0.854, "600 K": 0.878}}, "dielectric_response": {"method": "Perturbation theory in r²SCAN+rVV10 by our DFT code, on a shifted 2×2×2 mesh, with the ions' part from the harmonic modes at Γ. One soft mode can dominate that part in a cell.", "known_error": "These weren't themselves checked against measurements. In 356 oxide cells both constants were a median 2% above those of a method in VASP, whose static constant erred by about 25% against measured oxides. That one was 1.6 to 1.8 times too high for five of nine films with much La or Zr, and only 0.4 to 0.6 of the four highest measured constants, those of Nb₂O₅, SrTa₂O₆, LaLuO₃ and a bismuth borate.", "electronic_dielectric_constant": 4.47, "static_dielectric_constant": 21.9, "mean_born_charges_e": {"Hf": 5.52, "Nb": 5.99, "O": -2.47, "Te": 3.89}}, "run_times": ["r²SCAN+rVV10 relaxation, perturbation theory with a field and Allen–Feldman sums in our DFT code (99 atoms): 713 s on 16 vCPUs (AMD EPYC)."]}